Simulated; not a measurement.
{"formula": "Bi2CoMnO6", "space_group": "C2/c", "property": "surface energy and band edges", "of": {"face": "(2 0 -1)", "terminations": ["O, with Mn at 0.17 Å beneath it as cut", "O, with O at 0.18 Å and Bi at 0.35 Å beneath it as cut"]}, "method": {"name": "r²SCAN+U (U = 2.3 eV on Co and 1.7 eV on Mn) on a slab", "program": "dft"}, "notes": ["The cut parts a slightly buckled plane of atoms, and a face that ends in the whole plane can have very different values.", "The slab's two sides differ, so its energy and stress are their means, and any pair of numbers is in the order of the terminations.", "With a U, the d or f electrons at a face may have several states, and no other was sought.", "The slab is bare and stoichiometric. A learned potential (PET-OMat) chose its cut.", "The values leave out spin–orbit coupling.", "The remaining notes are on the crystal's structure and ground state.", "In our tests on oxides, the gap in r²SCAN with a U missed measured ones by 0.5 eV on average, and was about as often too wide as too narrow.", "r²SCAN+U can choose the wrong magnetic order, or give one to a crystal that really has none."], "caution": "Some of these results are doubtful; see the notes after them.", "structure": {"cell": {"a": 9.548, "b": 5.445, "c": 9.645, "beta": 107.98}, "sites": [["Bi", "8f", 0.1328, 0.2183, 0.6251], ["Co", "4e", 0, 0.2428, 0.25], ["Mn", "4c", 0.25, 0.25, 0], ["O", "8f", 0.0921, 0.1922, 0.0808], ["O", "8f", 0.1522, 0.0412, 0.8413], ["O", "8f", 0.1617, 0.4628, 0.3879]], "relaxed_in": "r²SCAN+U (U = 2.3 eV on Co and 1.7 eV on Mn)", "starting_structure": "a calculated one from the Materials Project", "slab": {"atoms": 100, "thickness_A": 23.4, "surface_cell": {"a": 5.44, "b": 9.74, "gamma": 73.8}}}, "values": {"mean_surface_energy_J_per_m2": null, "ionisation_energy_eV": null, "electron_affinity_eV": null}, "ground_state": {"method": "r²SCAN+U", "program": "dft", "energy_above_hull_meV_per_atom": 22, "magnetic_order": "ferromagnetic"}, "notes_on_the_results": {"notes": ["As cut, the slab has an electric field inside, from a polar cut or from charge that passes between its sides, and it wasn't relaxed. Another termination of this face needn't have one. Such a field tilts a slab's levels, and makes its energy depend on its thickness. So its figures are unreliable, and none is given as a value.", "The cut breaks 11.8 Bi–O (2.23 to 2.65 Å), 5.9 Co–O (2.10 to 2.12 Å) and 3.9 Mn–O (1.92 to 1.94 Å) bonds per nm², besides 9.8 Bi–O (3.00 to 3.01 Å) contacts, for the two new faces together.", "The remaining notes are on the crystal's structure and ground state.", "The crystal's relaxation began in space group C2 with 20 atoms in the primitive cell, and ended within 0.03 Å of the higher symmetry of space group C2/c."], "on_the_method": {"known_error": "None applies, since it gives no value."}}, "run_times": {"this_property": ["The learned potential PET-OMat, first guess at the structure, which DFT may not use (20 atoms): 15 s on 4 vCPUs (AMD EPYC).", "The learned potential PET-OMat, screening and relaxations of candidate slabs, 4 runs (at most 96 atoms): from 73 s (1 face) to 7.5 min (15 faces) on 16 vCPUs (AMD EPYC), summing to 12 min.", "r²SCAN+U relaxation in a fixed cell, 10 runs (spin-polarised): from 40 s (20 atoms, 72 k-points, 5 steps) to 16 min (100 atoms, 15 k-points, cell with vacuum, 9 steps) on 16 vCPUs (AMD EPYC), summing to 52 min.", "r²SCAN+U single point, 2 runs (20 atoms, spin-polarised): 39 s (48 k-points) and 42 s (56 k-points) on 4 vCPUs (AMD EPYC).", "r²SCAN+U single point, 21 runs (spin-polarised): from 11 s (20 atoms, 72 k-points) to 16 min (60 atoms, 100 k-points, cell with vacuum) on 16 vCPUs (AMD EPYC), summing to 78 min.", "r²SCAN+U single point, 3 runs (100 atoms, 60 k-points, spin-polarised, cell with vacuum): 20 to 24 min each on 32 vCPUs (AMD EPYC), summing to 65 min.", "r²SCAN+U single point with band energies, 3 runs (bands at 22 k-points, spin-polarised, cell with vacuum): from 6.5 min (100 atoms, 8 k-points) to 13 min (120 atoms, 12 k-points) on 16 vCPUs (AMD EPYC), summing to 28 min.", "r²SCAN+U single point with band energies (20 atoms, 32 k-points, bands at 1 k-point, spin-polarised): 26 s on 4 vCPUs (AMD EPYC).", "HSE06 single point (20 atoms, 32 k-points, spin-polarised): 47 s on 16 vCPUs (AMD EPYC).", "HSE06 single point, unfinished, 2 runs (60 atoms, 6 k-points, spin-polarised, cell with vacuum): 20 h each on 16 vCPUs (AMD EPYC).", "Together these used 720 vCPU-hours.", "These runs were for 7 cuts of its faces together."]}}